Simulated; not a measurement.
{"formula": "CaScPd2Al4", "space_group": "Amm2", "property": "optical response and colour of a metal", "method": {"name": "r²SCAN", "program": "dft", "known_error": "In our tests on 21 metals, its reflectance near 633 nm missed the measured one by 4 percentage points in the median, but by 19 to 28 in copper, TiN and AuAl₂, and in an earlier test by 38 in VN."}, "notes": ["The spectrum is that of independent particles, without local fields or spin–orbit coupling. The free electrons' damping isn't calculated, but taken as 0.1 eV. The transitions between bands are smeared by 0.1 eV, and their lifetimes, which would smooth peaks and dips, are left out.", "A reflectance is a flat surface's at normal incidence, and the colour is that of its mirror reflection in daylight. They and ε are means over polarisations. The film is free-standing and has that mean ε, and the sunlight is AM1.5G. The sphere is far smaller than the wavelength, and a value for a range is a mean over photon energy.", "The lowest plasmon is taken as the first energy at which ε₁ rises through zero with an ε₂ under 2, or under 5 if that zero is sharp. The strongest peak of energy loss can lie far higher. Over 8 eV ε₁ often grazes zero, so the plasmon can be many eV wide, and another zero could have counted. Its energy hasn't been tested against measurement."], "structure": {"cell": {"a": 7.008, "b": 4.234, "c": 9.879}, "sites": [["Ca", "2a", 0, 0, 0], ["Sc", "2b", 0.5, 0, 0.1377], ["Pd", "2a", 0, 0, 0.2806], ["Pd", "2b", 0.5, 0, 0.8588], ["Al", "4c", 0.2028, 0, 0.7128], ["Al", "4c", 0.3087, 0, 0.4218]], "relaxed_in": "r²SCAN", "starting_structure": "a calculated one from the Open Quantum Materials Database"}, "values": {"unscreened_plasma_energy_of_free_electrons_eV": 4.25, "least_unscreened_plasma_energy_over_polarisations_eV": 3.88, "polarisation_of_plasmon_and_onset": "along b", "lowest_plasmon_eV": 14.62, "interband_onset_eV": null, "reflectance_percent": {"450 nm": 54, "550 nm": 54, "633 nm": 55, "650 nm": 55}, "permittivity_at_633_nm": {"ε1": -2.7, "ε2": 18}, "interband_ε2": {"0.5 eV": 67, "0.75 eV": 39, "1 eV": 27, "1.25 eV": 25, "1.5 eV": 19, "2 eV": 17, "3 eV": 11, "5 eV": 6.9}, "plasmonic_quality_−ε1/ε2_at_633_nm": 0.15, "colour_CIELAB": {"L*": 79, "a*": -1, "b*": 1, "C*": 1}, "sunlight_absorbed_by_an_opaque_piece_percent": 40, "daylight_through_a_10_nm_film_percent": 26, "width_of_hyperbolic_range_eV": 0.0, "absorption_of_a_small_sphere_in_water_um2_per_um3": {"400 to 700 nm": 19, "700 to 1350 nm": 6.3}, "mean_interband_ε2_from_800_to_2500_nm": 32}, "ground_state": {"method": "r²SCAN", "program": "dft", "energy_above_hull_meV_per_atom": 31, "magnetic_order": "none"}, "notes_on_the_results": {"notes": ["The free electrons' plasma energy is 4.25 eV (3.9 along a, 4.7 along b and 4.1 along c). The plasmon is given for light polarised along b, where the crystal conducts best. That polarisation's ε₁ first rises through zero at 3.60 eV, but with an ε₂ of 7.4 that is too damped to count as a plasmon. The lowest zero that is sharp, or has little loss, is the plasmon at 14.62 eV.", "For light polarised along b, the ε₂ of the transitions between bands is already over 1 at 0.3 eV, the lowest energy that is looked at, so no onset is given. A clear window, in which it stays under 1 just above the plasmon, is looked for only where the plasmon lies under 5 eV.", "At 633 nm, depending on the polarisation, it reflects 51% along a, 58% along b and 56% along c, a contrast of 7 points.", "The absorption of a small sphere of it in water has no strong, clear peak between 0.5 and 5 eV, but rises to 69 μm² per μm³ by 5 eV. The sphere's plasmon needs ε₁ near −3.5 and a small ε₂.", "From 3.60 eV to 4.42 eV, ε₁ is negative for one polarisation and positive for another, and that is the widest of several such stretches. But to count as hyperbolic it has to be larger in size than ε₂ in both, and no such range is 0.05 eV wide. Within that stretch it comes nearest at 3.80 eV, where ε is −2.1 + 9.7i along a, 1.3 + 8.3i along b and −1.9 + 7.3i along c."]}, "run_times": {"this_property": ["r²SCAN single point with independent-particle optics (8 atoms, 360 k-points, 100 bands, k·p interpolation between the k-points): 2.2 min on 4 vCPUs (AMD EPYC)."]}}